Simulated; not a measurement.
{"formula": "HfZnAl", "space_group": "P6_3/mmc", "property": "optical response and colour of a metal", "method": {"name": "r²SCAN", "program": "dft", "known_error": "In our tests on 21 metals, its reflectance near 633 nm missed the measured one by 4 percentage points in the median, but by 19 to 28 in copper, TiN and AuAl₂, and in an earlier test by 38 in VN."}, "notes": ["The spectrum is that of independent particles, without local fields or spin–orbit coupling. The free electrons' damping isn't calculated, but taken as 0.1 eV. The transitions between bands are smeared by 0.1 eV, and their lifetimes, which would smooth peaks and dips, are left out.", "A reflectance is a flat surface's at normal incidence, and the colour is that of its mirror reflection in daylight. They and ε are means over polarisations. The film is free-standing and has that mean ε, and the sunlight is AM1.5G. The sphere is far smaller than the wavelength, and a value for a range is a mean over photon energy. The dip is the lowest clear local minimum from 390 to 750 nm, and its place is only rough.", "The lowest plasmon is taken as the first energy at which ε₁ rises through zero with an ε₂ under 2, or under 5 if that zero is sharp. The strongest peak of energy loss can lie far higher. Over 8 eV ε₁ often grazes zero, so the plasmon can be many eV wide, and another zero could have counted. Its energy hasn't been tested against measurement."], "caution": "The crystal's structure or ground state is in some doubt; see the notes after the results.", "values": {"unscreened_plasma_energy_of_free_electrons_eV": 4.45, "least_unscreened_plasma_energy_over_polarisations_eV": 3.26, "polarisation_of_plasmon_and_onset": "along c", "lowest_plasmon_eV": 16.4, "interband_onset_eV": null, "reflectance_percent": {"450 nm": 44, "550 nm": 47, "633 nm": 50, "650 nm": 50}, "permittivity_at_633_nm": {"ε1": 4.9, "ε2": 19}, "dip_in_reflectance": {"wavelength_nm": 460, "reflectance_percent": 44}, "interband_ε2": {"0.5 eV": 17, "0.75 eV": 17, "1 eV": 20, "1.25 eV": 21, "1.5 eV": 21, "2 eV": 19, "3 eV": 16, "5 eV": 12}, "colour_CIELAB": {"L*": 74, "a*": 1, "b*": 4, "C*": 4}, "sunlight_absorbed_by_an_opaque_piece_percent": 48, "daylight_through_a_10_nm_film_percent": 26, "width_of_hyperbolic_range_eV": 0.0, "absorption_of_a_small_sphere_in_water_um2_per_um3": {"400 to 700 nm": 12, "700 to 1350 nm": 5.5}, "mean_interband_ε2_from_800_to_2500_nm": 19}, "structure": {"cell": {"a": 4.319, "c": 6.273}, "sites": [["Hf", "2a", 0, 0, 0], ["Zn", "2c", "1/3", "2/3", 0.25], ["Al", "2d", "1/3", "2/3", 0.75]], "relaxed_in": "r²SCAN", "starting_structure": "a calculated one from the Alexandria database"}, "ground_state": {"method": "r²SCAN", "program": "dft", "energy_above_hull_meV_per_atom": 23, "magnetic_order": "none"}, "notes_on_the_results": {"notes": ["The free electrons' plasma energy is 4.45 eV (3.3 across c and 6.2 along c). The plasmon is given for light polarised along c, where the crystal conducts best. That polarisation's ε₁ first rises through zero at 1.64 eV, but with an ε₂ of 19 that is too damped to count as a plasmon. The lowest zero that is sharp, or has little loss, is the plasmon at 16.40 eV.", "Up to 8 eV, the mean ε₂ of the transitions between bands has local peaks of 21 at 1.3 eV and 18 at 3.2 eV. For light polarised along c, the ε₂ of the transitions between bands is already over 1 at 0.3 eV, the lowest energy that is looked at, so no onset is given. A clear window, in which it stays under 1 just above the plasmon, is looked for only where the plasmon lies under 5 eV.", "At 633 nm, depending on the polarisation, it reflects 49% across c and 52% along c, a contrast of 2 points by the unrounded values.", "The absorption of a small sphere of it in water has no strong, clear peak between 0.5 and 5 eV, but rises to 43 μm² per μm³ by 5 eV. The sphere's plasmon needs ε₁ near −3.5 and a small ε₂.", "From 0.59 eV to 1.64 eV, ε₁ is negative for one polarisation and positive for another, and that is the widest of several such stretches. But to count as hyperbolic it has to be larger in size than ε₂ in both, and no such range is 0.05 eV wide. Within that stretch it comes nearest at 1.03 eV, where ε is 12 + 24i across c and −9.0 + 18i along c.", "The remaining notes are on the crystal's structure and ground state.", "The crystal lies 23 meV per atom above another structure of this formula, one from the Materials Project in space group Imma."]}, "run_times": {"this_property": ["r²SCAN single point with independent-particle optics (6 atoms, 700 k-points, 83 bands, k·p interpolation between the k-points): 42 s on 4 vCPUs (AMD EPYC)."]}}